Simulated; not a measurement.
{"formula": "AgZn15", "space_group": "P-6m2", "property": "Bader charges", "method": {"name": "r²SCAN, with Bader's analysis of the density", "program": "our DFT code", "known_error": "In our tests on over 100 crystals, our DFT code's and VASP's mean charges of an element differed by 0.01 e in the median, and by about 0.3 e at most, in perchlorates, where our DFT code's match a calculation with all the electrons."}, "notes": ["Sites are numbered by element in the order of the structure's list, and are given only where an element's atoms differ by 0.05 e or more.", "A Bader charge is not an oxidation state: in a salt it's usually smaller, and in an alloy it also counts how the atoms share the space.", "Our own script averages the atoms' charges, and gives any maximum of the density on a bond between two like atoms of a non-metal or metalloid to those atoms.", "Electrons between the atoms, as in an electride, count as an atom's unless the density has a maximum there."], "structure": {"cell": {"a": 5.44, "c": 8.899}, "sites": [["Ag", "1a", 0, 0, 0], ["Zn", "1b", 0, 0, 0.5], ["Zn", "2h", "1/3", "2/3", 0.2506], ["Zn", "3j", 0.5001, 0.4999, 0], ["Zn", "3k", 0.4993, 0.5007, 0.5], ["Zn", "6n", 0.8318, 0.1682, 0.2532]], "relaxed_in": "r²SCAN", "starting_structure": "a calculated one from the Alexandria database"}, "values": {"mean_charges_e": {"Ag": -0.38, "Zn": 0.03}, "charges_of_unlike_sites_e": {"Zn1": -0.03, "Zn2": 0.0, "Zn3": 0.07, "Zn4": 0.0, "Zn5": 0.03}, "mean_basin_volumes_Å3": {"Ag": 17.4, "Zn": 14.0}}, "ground_state": {"method": "r²SCAN", "program": "our DFT code", "energy_above_hull_meV_per_atom": 5, "magnetic_order": "none"}, "run_times": {"this_property": ["Our DFT code, r²SCAN single point with Bader charges (16 atoms, 1,152 k-points): 37 s on 16 vCPUs (AMD EPYC)."]}}